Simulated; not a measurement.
{"series": "Ga adatoms on θ-TaN(0001), with different endings", "what_changes": "the surface's ending", "about": "These values are gathered from the members' own records, and the series may have further members that aren't given here. A pair of members is compared in the methods that have both. The methods disagree on it if two put it in opposite orders, each by more than any stated margin, and it's otherwise too close to tell if one is within that margin. Signs are counted likewise. A percentage is null where the mean size is within the margin. Agreement between methods doesn't show that they're right.", "quantities": [{"quantity": "barrier for hopping, in the easiest direction, in eV", "methods_and_checks": ["Plane-wave PAW in the DFT code. Sites and paths were searched on a learned potential that was corrected to each member's first method, and were converged in every semilocal one, while any hybrid's values are single points. A barrier for hopping is the highest saddle on the lowest route that was found from the adatom's lowest site to a copy of it, less that site's energy. On flat faces, mostly of metals, r²SCAN+rVV10's barriers have a median error of 26% against 87 measurements, which misses our mark of 20%. Only 9 of them weren't on metals."], "members": [{"member": "bare θ-TaN(0001), ending in Ta", "note": "Its own record lists a doubt.", "rev-vdW-DF2": 0.201, "r²SCAN+rVV10": 0.275, "RPBE": 0.189}, {"member": "θ-TaN(0001), with a full layer of NH in the places of the next N", "note": "Its own record lists a doubt. The search's lowest site opens no bond of the surface's caps. A separate start, with the atom inside one of the surface's bonds to H, gives no value, as it stuck in a high minimum in rev-vdW-DF2, from which r²SCAN+rVV10 relaxed on to a lower structure or spin.", "rev-vdW-DF2": 0.123, "r²SCAN+rVV10": 0.201, "RPBE": 0.106}], "agreement": {"margin": 0.02, "all methods": {"on_each_member's_sign": {"agree": 2, "disagree": 0}, "on_each_pair's_order": {"agree": 1, "disagree": 0}}, "r²SCAN+rVV10 against rev-vdW-DF2": {"on_each_member's_sign": {"agree": 2, "disagree": 0}, "on_each_pair's_order": {"agree": 1, "disagree": 0}, "mean_difference": 0.076, "mean_absolute_difference_as_percent_of_the_mean_size": 46.9, "mean_absolute_difference_in_changes_between_members_as_percent_of_their_mean_size": 5.1}, "RPBE against rev-vdW-DF2": {"on_each_member's_sign": {"agree": 2, "disagree": 0}, "on_each_pair's_order": {"agree": 1, "disagree": 0}, "mean_difference": -0.0145, "mean_absolute_difference_as_percent_of_the_mean_size": 9.0, "mean_absolute_difference_in_changes_between_members_as_percent_of_their_mean_size": 6.4}}}, {"quantity": "adsorption energy, in eV", "methods_and_checks": ["Plane-wave PAW in the DFT code. Sites and paths were searched on a learned potential that was corrected to each member's first method, and were converged in every semilocal one, while any hybrid's values are single points. An adsorption energy is from the clean slab and the free atom, and is negative where the atom binds. Against 26 measured adsorption energies of metal atoms, nearly all on metals, r²SCAN+rVV10's median error is 26% (0.53 eV; always guessing the measured median gives 15%), and it binds too strongly in 21. That misses our mark of 10%."], "members": [{"member": "bare θ-TaN(0001), ending in Ta", "note": "Its own record lists a doubt.", "rev-vdW-DF2": -3.389, "r²SCAN+rVV10": -3.85, "RPBE": -3.003}, {"member": "θ-TaN(0001), with a full layer of NH in the places of the next N", "note": "Its own record lists a doubt. The search's lowest site opens no bond of the surface's caps. A separate start, with the atom inside one of the surface's bonds to H, gives no value, as it stuck in a high minimum in rev-vdW-DF2, from which r²SCAN+rVV10 relaxed on to a lower structure or spin.", "rev-vdW-DF2": -2.288, "r²SCAN+rVV10": -2.593, "RPBE": -1.667}], "agreement": {"margin": 0.02, "all methods": {"on_each_member's_sign": {"agree": 2, "disagree": 0}, "on_each_pair's_order": {"agree": 1, "disagree": 0}}, "r²SCAN+rVV10 against rev-vdW-DF2": {"on_each_member's_sign": {"agree": 2, "disagree": 0}, "on_each_pair's_order": {"agree": 1, "disagree": 0}, "mean_difference": -0.383, "mean_absolute_difference_as_percent_of_the_mean_size": 13.5, "mean_absolute_difference_in_changes_between_members_as_percent_of_their_mean_size": 14.2}, "RPBE against rev-vdW-DF2": {"on_each_member's_sign": {"agree": 2, "disagree": 0}, "on_each_pair's_order": {"agree": 1, "disagree": 0}, "mean_difference": 0.503, "mean_absolute_difference_as_percent_of_the_mean_size": 17.7, "mean_absolute_difference_in_changes_between_members_as_percent_of_their_mean_size": 21.3}}}]}